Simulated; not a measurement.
{"formula": "Li5SbS3I2", "space_group": "Pnnm", "property": "relaxed structure and formation energy", "method": {"name": "r²SCAN", "program": "dft", "known_error": "On compounds other than oxides and halides in our tests, it missed measured formation enthalpies by 0.06 eV per atom and volumes by 1.6% on average. Its competing phases and elements may have used any of our builds. Put on one zero, their energies agreed within 0.13 meV per atom in nine of ten, but about one magnetic run in fifty ended in another state."}, "notes": ["A learned potential took the relaxation's first steps, and DFT finished it. No distortion of lower symmetry was looked for, except any that an order of spins or orbitals brings, so the crystal may be unstable against one.", "The values with spin–orbit coupling rest on a further run, with no atom moved. All the others leave it out.", "The hull is built from a list of measured and predicted phases of these elements, in the same method. Most of those were relaxed by a learned potential and then loosely by DFT, which in a few left the potential's cell as it was.", "A label such as Li1 counts that element's sites, in the structure's order.", "Our list of phases has no other structure of this formula, so none was compared.", "The gap in r²SCAN is typically 20 to 30% too narrow, by our tests."], "caution": "Some of these results are doubtful; see the notes after them.", "values": {"formation_energy_eV_per_atom": -1.216, "energy_above_hull_meV_per_atom": 0, "cohesive_energy_eV_per_atom": 3.2, "band_gap_eV": 2.94, "gap_is_direct": true, "least_direct_gap_eV": 2.94, "density_g_per_cm3": 3.15, "volume_Å3_per_atom": 24.24, "magnetic_order": "none", "formation_energy_with_spin_orbit_eV_per_atom": -1.209, "band_gap_with_spin_orbit_eV": 2.88, "least_direct_gap_with_spin_orbit_eV": 2.88, "dimensions_of_bonding": 3, "is_polar": false, "nearest_neighbours_Å": {"Li–S": 2.42, "Sb–S": 2.45, "Li–I": 2.78}, "neighbours": {"Li1": "2 S at 2.43 Å (103° apart) and 2 I at 2.80 and 2.92 Å [LiS₂I₂ tetrahedron, angles 89 to 117°]", "Li2": "3 S (1 at 2.42, 1 at 2.47 and 1 at 2.51 Å) and 1 I at 2.78 Å [LiS₃I, with angles of 94 to 134°]", "Li3": "2 S at 2.47 and 2.48 Å (124° apart), 3 I (1 at 2.84, 1 at 3.03 and 1 at 3.43 Å) and 2 Li at 3.25 and 3.42 Å [LiS₂I₃ trigonal bipyramid]", "Sb": "3 S (2 at 2.45 and 1 at 2.46 Å) [SbS₃ trigonal pyramid]", "S1 and S2": "4 Li at 2.42 to 2.51 Å and 1 Sb at 2.45 to 2.46 Å", "I1": "4 Li (1 at 2.80, 2 at 2.84 and 1 at 2.92 Å)", "I2": "6 Li (2 at 2.78, 2 at 3.03 and 2 at 3.43 Å)"}, "shortest_distances_of_other_pairs_Å": {"Li–Li": 2.93, "Li–Sb": 3.35}, "lowest_mixture_of_other_formulas": [{"formula": "Li3SbS3", "space_group": "Pna2_1", "share_of_atoms": 0.636, "formation_energy_eV_per_atom": -1.103, "structure_is_from": "the Materials Project"}, {"formula": "LiI", "space_group": "P6_3mc", "share_of_atoms": 0.364, "formation_energy_eV_per_atom": -1.39, "structure_is_from": "the Materials Project"}], "energy_above_that_mixture_meV_per_atom": -9}, "measured": ["Measured at an unlisted temperature: a = 10.436 Å, b = 13.508 Å and c = 7.530 Å (Zeitschrift für anorganische und allgemeine Chemie 630, 75, 2004; COD 1536570). The relaxed volume is 0.5% larger. In the measured cell, the relaxed fractional coordinates put every atom within 0.09 Å of its measured place.", "Measured: volume 24.13 Å³/atom (diffraction)."], "structure": {"cell": {"a": 10.453, "b": 13.536, "c": 7.539}, "sites": [["Li", "4g", 0.1878, 0.0386, 0], ["Li", "8h", 0.0611, 0.4026, 0.231], ["Li", "8h", 0.2016, 0.748, 0.2509], ["Sb", "4g", 0.2999, 0.5052, 0], ["S", "4g", 0.2008, 0.3404, 0], ["S", "8h", 0.1715, 0.5671, 0.2481], ["I", "4g", 0.0572, 0.8582, 0], ["I", "4g", 0.4275, 0.7627, 0]], "relaxed_in": "r²SCAN", "before_relaxation": {"source": "a measured one from the Crystallography Open Database", "space_group": "Pnnm", "cell": {"a": 10.436, "b": 13.508, "c": 7.53}, "sites": [["Li", "4g", 0.1872, 0.0388, 0], ["Li", "8h", 0.0588, 0.4022, 0.2303], ["Li", "8h", 0.1947, 0.7478, 0.2576], ["Sb", "4g", 0.3011, 0.5052, 0], ["S", "4g", 0.2018, 0.3408, 0], ["S", "8h", 0.1729, 0.5669, 0.247], ["I", "4g", 0.0576, 0.8574, 0], ["I", "4g", 0.4314, 0.762, 0]]}}, "notes_on_the_results": {"notes": ["Through its 2 S and 2 I, Li1 shares an edge with 1 Li, and corners with 10 Li (Li–S/I–Li 94 to 136°) and 2 Sb. Through its 3 S and 1 I, Li2 shares edges with 3 Li and 1 Sb, and corners with 8 Li (Li–S/I–Li 92 to 166°) and 1 Sb. Through its 2 S and 3 I, Li3 shares edges with 4 Li, and corners with 11 Li (Li–S/I–Li 94 to 172°) and 2 Sb. Through its 3 S, Sb shares edges with 2 Li, and corners with 8 Li.", "The formation energy is relative to bcc Li, rhombohedral Sb, orthorhombic S₈ and solid I₂.", "The competing phase LiI in space group P6_3mc has its ions in tetrahedra, and isn't the usual form, which is rock salt.", "The relaxed crystal is itself among the listed phases, one from the Materials Project, and the Materials Project or the COD lists a sample in its space group.", "No moments survive from a start with parallel spins.", "The band gap is direct, at Γ."]}, "run_times": {"relaxation_and_ground_state": ["The learned potential PET-MAD, first guess at the structure, which DFT may not use (44 atoms): 10 s on 4 vCPUs (Intel Xeon).", "r²SCAN single point, 2 runs (44 atoms): 16 s (54 k-points) and 17 s (12 k-points, spin-polarised) on 16 vCPUs (AMD EPYC).", "r²SCAN single point (44 atoms, 8 k-points): 24 s on 4 vCPUs (AMD EPYC).", "r²SCAN relaxation (44 atoms, 12 k-points, 5 steps): 17 s on 16 vCPUs (AMD EPYC).", "r²SCAN single point with band energies, 2 runs (44 atoms, 12 k-points): 11 s (bands at 4 k-points) and 27 s (bands at 28 k-points) on 16 vCPUs (AMD EPYC).", "r²SCAN+SOC single point with band energies (44 atoms, 8 k-points, bands at 12 k-points): 53 s on 16 vCPUs (AMD EPYC).", "Together these used 40 vCPU-minutes."]}}